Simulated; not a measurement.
{"formula": "Sm10S19", "space_group": "P4_2/n", "property": "orbital make-up of the electronic states", "method": {"name": "r²SCAN, with Löwdin's projections of the states", "program": "our DFT code", "known_error": "In our tests on 61 crystals, our DFT code and VASP agreed within 0.05 eV on a centre and 1 point on a share nine times in ten, but another choice of orbitals often changes a share by 10 to 60% of itself, and typically moves a centre by 0.1 eV, or by 0.3 for an early metal's d and 0.7 for a metal's p."}, "notes": ["Our DFT code projects the states on free atoms' orbitals, made orthogonal by Löwdin's method, and our own script averages over energy, so counts and shares are approximate.", "A shell's centre is the mean energy of the middle 80% of its filled states, over all its element's atoms, and its marks are the means around their 10% and 90% points. Its count includes its share of the bonds, so a formally empty shell has one too.", "Energies are from the valence-band top, and states are counted down to −17 eV. A shell may have gaps between its marks, so its centre is a mean and needn't be a level. Weight in a distant band can pull a mark far out, and the centre too.", "The shares of the highest filled and the lowest empty state are means over any states that are degenerate with them. Those within 0.3 eV can differ, since a flatter band nearby can outweigh that state.", "The rest of the states lies in shells that aren't named, such as most elements' outer s, or in no orbital, as between the atoms. Most metals' empty p shells aren't projected on, so their neighbours' counts and shares take in part of that weight.", "The d shell of Sm is wide enough to take in part of the neighbours' states, so its weight in the filled states can be too high.", "The remaining notes are on the crystal's structure and ground state.", "Sm is calculated as trivalent, with its 4f electrons held in the core, so their moment and levels are left out. Its PAW file is pslibrary's, regenerated with an added f projector that was set by agreement with VASP.", "Sm's empty 4f level may really lie below the conduction band, and narrow the gap."], "values": {"filled_shells": {"Sm 5d": {"electrons_per_atom": 1.8, "centre_eV": null, "lower_mark_eV": null, "upper_mark_eV": -1.5}, "S 3p": {"electrons_per_atom": 4.6, "centre_eV": -2.8, "lower_mark_eV": -5.2, "upper_mark_eV": -1.1}}, "shares_within_0.3_eV_of_the_valence_band_top_percent": {"S 3p": 89, "Sm 5d": 7, "the rest": 4}, "shares_within_0.3_eV_of_the_conduction_band_bottom_percent": {"Sm 5d": 84, "S 3p": 8, "the rest": 8}, "shares_of_the_highest_filled_state_percent": {"S 3p": 89, "Sm 5d": 7, "the rest": 4}, "shares_of_the_lowest_empty_state_percent": {"Sm 5d": 86, "S 3p": 6, "the rest": 8}}, "structure": {"origin_choice": 2, "cell": {"a": 8.839, "c": 16.031}, "sites": [["Sm", "4e", 0.75, 0.25, 0.1147], ["Sm", "8g", 0.0409, 0.1517, 0.3778], ["Sm", "8g", 0.0551, 0.1454, 0.8968], ["S", "2a", 0.25, 0.25, 0.25], ["S", "4e", 0.75, 0.25, 0.4346], ["S", "8g", 0.0297, 0.6962, 0.2507], ["S", "8g", 0.0488, 0.1518, 0.0731], ["S", "8g", 0.0534, 0.1485, 0.5619], ["S", "8g", 0.0755, 0.6131, 0.75]], "relaxed_in": "r²SCAN", "starting_structure": "a measured one from the Crystallography Open Database"}, "ground_state": {"method": "r²SCAN", "program": "our DFT code", "energy_above_hull_meV_per_atom": 0, "magnetic_order_without_4f_moments": "none"}, "notes_on_the_results": {"notes": ["Part of Sm 5d lies far down, among the s bands, which pull its lower mark down to −12.0 eV, and can pull its centre too, which comes out at −3.92 eV, so neither is given as a value.", "The remaining notes are on the crystal's structure and ground state.", "At its size, the gap in r²SCAN is typically 20 to 40% too narrow, by our tests, and can be under half the real one."]}, "run_times": {"this_property": ["Our DFT code, r²SCAN single point with density of states (58 atoms, 48 k-points, 196-point k-mesh for the density of states): 4.5 min on 16 vCPUs (Intel Xeon)."]}}